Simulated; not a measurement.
{"formula": "RbLiMnI4", "space_group": "I-4", "property": "magnetic ground state among collinear orders", "method": {"name": "r²SCAN+U+rVV10 (U = 1.7 eV on Mn)", "program": "dft", "known_error": "On oxides and halides with a U in our tests, it told rightly whether a magnet has a net moment or is an antiferromagnet in 158 of 184, missed measured ordered moments by 0.3 μB on average, and gave an order to 10 of 11 that really have none. Its competing phases and elements may have used any of our builds. Put on one zero, their energies agreed within 0.13 meV per atom in nine of ten, but about one magnetic run in fifty ended in another state."}, "notes": ["The moments are spins alone, and a site's is that within a sphere whose radius is about 0.4 of its atom's shortest bond.", "The values with spin–orbit coupling rest on a further run, with no atom moved and the spins started along c. All the others leave it out.", "In our tests on five chlorides and bromides, the gap in r²SCAN with a U was up to 1.5 eV too narrow.", "With spin–orbit coupling a gap in r²SCAN+U+rVV10 is usually too narrow, so it needn't be nearer the real one than the gap without."], "caution": "Some of these results are doubtful; see the notes after them.", "values": {"magnetic_order": "antiferromagnetic", "kind_of_order_is_decided_in_this_method": true, "net_moment_μB_per_formula_unit": 0.0, "site_moments_μB": {"Mn": [4.56, -4.56]}, "with_spin_orbit": {"sizes_of_spin_moments_μB": {"Mn": 4.56}}, "without_it_on_the_same_k_points": {"sizes_of_spin_moments_μB": {"Mn": 4.56}}, "list_of_orders": [{"order": "the ground state's order (spins opposed in half of the Mn–Mn pairs at 7.24 Å)", "energy_meV_per_magnetic_atom": -0.7}, {"order": "spins opposed in all of the Mn–Mn pairs at 7.24 Å", "energy_meV_per_magnetic_atom": -0.5}, {"order": "parallel spins", "energy_meV_per_magnetic_atom": 0}]}, "structure": {"cell": {"a": 7.898, "c": 9.207}, "sites": [["Rb", "2a", 0, 0, 0], ["Li", "2b", 0, 0, 0.5], ["Mn", "2c", 0, 0.5, 0.25], ["I", "8g", 0.1873, 0.2251, 0.3428]], "relaxed_in": "r²SCAN+U+rVV10 (U = 1.7 eV on Mn)", "starting_structure": "a calculated one from the Alexandria database"}, "ground_state": {"method": "r²SCAN+U+rVV10", "program": "dft", "energy_above_hull_meV_per_atom": 57}, "notes_on_the_results": {"notes": ["By their coarse meshes of k-points, the list's energies can be several meV off.", "Spins are opposed in half of the Mn–Mn pairs at 7.24 Å and in all at 7.90 Å. The spins form alternating (110) layers, 5.6 Å apart. With its spins parallel, the net moment is 5.00 μB per formula unit, which counts the spin outside the spheres too. The spins lie 7.2 Å or more apart and hardly couple, so they would be paramagnetic at all but the lowest temperatures.", "This is the lowest state found from six collinear starts. The list's distances and energies, per Mn, are from rougher runs with fewer k-points, on the structure relaxed from parallel spins. With the full k-points, and relaxed only where that promised a gain, this state lies 0.7 meV per Mn below parallel spins. Relaxing this order promised next to no gain, so its structure is the one to which the parallel start relaxed."]}}